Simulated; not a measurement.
{"formula": "Tb2O3", "space_group": "C2/m", "property": "effective masses", "method": {"name": "r²SCAN without spin–orbit coupling or phonons, as the bare bands' conductivity masses, averaged over each edge's carriers at 300 K", "program": "Our DFT code and BoltzTraP2 26.3.1"}, "notes": ["A carrier's mass is the harmonic mean over directions.", "The distance to the next band is the least at one k-point, among the states within 0.1 eV of the edge.", "Real 4f levels, which are left out, can lie within the gap, and then take the place of a band edge.", "Coordinates of k are in the reciprocal axes of the conventional cell.", "The remaining notes are on the crystal's structure and ground state.", "A real form can lie above another if it is made at high pressure or temperature. DFT can also misrank two forms, as r²SCAN puts rutile above anatase, and hcp Co above bcc.", "Tb is calculated as trivalent, with its 4f electrons held in the core, so their moment and levels are left out. Its PAW file is pslibrary's, regenerated with an added f projector that was set by agreement with VASP.", "Tb's filled 4f level can really lie above the anions' bands, and narrow the gap greatly.", "The gap in r²SCAN is usually too narrow, unless a real 4f level lies inside it."], "caution": "Some of these results are doubtful; see the notes after them.", "values": {"electron_mass_mₑ": 1.2, "electron_masses_by_direction_mₑ": {"at 16° from [10−1]": 0.78, "along b": 1.5, "at 11° from [101]": 1.5}, "electron_density_of_states_mass_mₑ": 1.1, "effective_density_of_conduction_states_at_300_K_per_cm3": 3e+19, "conduction_bottom_at": "zone-boundary point k = (1, 0, 0)", "distance_to_the_next_conduction_band_eV": 0.71, "hole_mass_mₑ": 3.6, "hole_masses_by_direction_mₑ": {"along b": 2.5, "at 2° from [101]": 3.3, "at 22° from c": 7.3}, "hole_density_of_states_mass_mₑ": 4.8, "effective_density_of_valence_states_at_300_K_per_cm3": 2.7e+20, "valence_top_at": "Γ", "distance_to_the_next_valence_band_eV": 0.01}, "structure": {"cell": {"a": 13.984, "b": 3.515, "c": 8.656, "beta": 100.03}, "sites": [["Tb", "4i", 0.135, 0, 0.4872], ["Tb", "4i", 0.1906, 0, 0.1374], ["Tb", "4i", 0.4668, 0, 0.1872], ["O", "2a", 0, 0, 0], ["O", "4i", 0.0282, 0, 0.6562], ["O", "4i", 0.2946, 0, 0.3759], ["O", "4i", 0.3251, 0, 0.0294], ["O", "4i", 0.3718, 0, 0.7171]], "relaxed_in": "r²SCAN", "starting_structure": "a measured one from the Crystallography Open Database"}, "ground_state": {"method": "r²SCAN", "program": "our DFT code", "energy_above_hull_meV_per_atom": 23, "magnetic_order_without_4f_moments": "none"}, "notes_on_the_results": {"notes": ["A check of the slopes at some points suggests that the interpolation makes the holes about 8% too heavy.", "The remaining notes are on the crystal's structure and ground state.", "The crystal lies 23 meV per atom above another structure of this formula, a measured one (COD 1537837) in space group Ia-3."], "on_the_method": {"known_error": "We have no test on bands as narrow as its holes', whose masses depend strongly on the functional, and whose real carriers often hop as small polarons."}}, "run_times": {"this_property": ["Our DFT code, r²SCAN single point with band energies, 5 runs (15 atoms, 60 k-points): from 7 s (bands at 69 k-points) to 14 s (bands at 320 k-points) on 16 vCPUs (AMD EPYC), summing to 58 s.", "Our DFT code, r²SCAN single point with band energies (15 atoms, 60 k-points, bands at 10 k-points): 17 s on 4 vCPUs (AMD EPYC).", "BoltzTraP2, band interpolation and Boltzmann transport (15 atoms, 7 bands, 599 irreducible k-points): 33 s on 4 vCPUs (AMD EPYC).", "Together these used 19 vCPU-minutes."]}}